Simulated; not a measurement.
{"formula": "Hg3Sb2Br2", "space_group": "P-1", "property": "Bader charges", "method": {"name": "r²SCAN+rVV10, with Bader's analysis of the density", "program": "our DFT code", "known_error": "In our tests on over 100 crystals, our DFT code's and VASP's mean charges of an element differed by 0.01 e in the median, and by about 0.3 e at most, in perchlorates, where our DFT code's match a calculation with all the electrons."}, "notes": ["Sites are numbered by element in the order of the structure's list, and are given only where an element's atoms differ by 0.05 e or more.", "A Bader charge is not an oxidation state: in a salt it's usually smaller, and in an alloy it also counts how the atoms share the space.", "Our own script averages the atoms' charges, and gives any maximum of the density on a bond between two like atoms of a non-metal or metalloid to those atoms.", "The values leave out spin–orbit coupling."], "caution": "The crystal's structure or ground state is in some doubt; see the notes after the results.", "values": {"mean_charges_e": {"Hg": 0.16, "Sb": 0.24, "Br": -0.48}, "charges_of_unlike_sites_e": {"Hg1": -0.05, "Hg2": 0.26}, "mean_basin_volumes_Å3": {"Hg": 30.5, "Sb": 31.9, "Br": 37.2}}, "structure": {"cell": {"a": 4.636, "b": 6.424, "c": 8.7, "alpha": 77.93, "beta": 76.8, "gamma": 70.24}, "sites": [["Hg", "1a", 0, 0, 0], ["Hg", "2i", 0.2123, 0.2429, 0.3132], ["Sb", "2i", 0.2825, 0.3174, -0.0048], ["Br", "2i", 0.1255, 0.1943, 0.6182]], "relaxed_in": "r²SCAN+rVV10", "starting_structure": "a calculated one from the Alexandria database"}, "ground_state": {"method": "r²SCAN+rVV10", "program": "our DFT code", "energy_above_hull_meV_per_atom": 56, "magnetic_order": "none"}, "notes_on_the_results": {"notes": ["The basins leave out 2% of the cell, where the density is under 0.001 electrons per bohr³.", "The remaining notes are on the crystal's structure and ground state.", "In r²SCAN+rVV10, a gap as narrow as this crystal's is often half the real one, or less."]}, "run_times": {"this_property": ["Our DFT code, r²SCAN+rVV10 single point with Bader charges (7 atoms, 168 k-points): 11 s on 16 vCPUs (Intel Xeon)."]}}